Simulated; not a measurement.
{"formula": "WCrPt6", "space_group": "P4/mmm", "property": "Bader charges", "method": {"name": "r²SCAN, with Bader's analysis of the density", "program": "our DFT code", "known_error": "In our tests on over 100 crystals, our DFT code's and VASP's mean charges of an element differed by 0.01 e in the median, and by about 0.3 e at most, in perchlorates, where our DFT code's match a calculation with all the electrons."}, "notes": ["A Bader charge is not an oxidation state: in a salt it's usually smaller, and in an alloy it also counts how the atoms share the space.", "Our own script averages the atoms' charges, and gives any maximum of the density on a bond between two like atoms of a non-metal or metalloid to those atoms.", "Electrons between the atoms, as in an electride, count as an atom's unless the density has a maximum there.", "The values leave out spin–orbit coupling.", "The remaining notes are on the crystal's structure and ground state.", "r²SCAN puts the magnetic metals Cr, Fe and Co too low in energy beside many of their compounds, so one that has been made can seem unstable, most of all where that element is among its competing phases.", "r²SCAN can give a metal moments that are too large, or that the real one lacks, and can choose the wrong order."], "structure": {"cell": {"a": 3.929, "c": 7.852}, "sites": [["W", "1a", 0, 0, 0], ["Cr", "1b", 0, 0, 0.5], ["Pt", "1c", 0.5, 0.5, 0], ["Pt", "1d", 0.5, 0.5, 0.5], ["Pt", "4i", 0, 0.5, 0.2439]], "relaxed_in": "r²SCAN", "starting_structure": "a calculated one from the Alexandria database"}, "values": {"mean_charges_e": {"W": 1.44, "Cr": 1.1, "Pt": -0.42}, "mean_basin_volumes_Å3": {"W": 12.4, "Cr": 10.0, "Pt": 16.5}}, "ground_state": {"method": "r²SCAN", "program": "our DFT code", "energy_above_hull_meV_per_atom": 34, "magnetic_order": "ferromagnetic"}, "run_times": {"this_property": ["Our DFT code, r²SCAN single point with Bader charges (8 atoms, 784 k-points, spin-polarised): 93 s on 4 vCPUs (AMD EPYC)."]}}